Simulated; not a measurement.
{"formula": "SmPaSe4", "space_group": "C2/m", "property": "electric field gradients and quadrupole couplings", "method": {"name": "r²SCAN+rVV10", "program": "our DFT code", "known_error": "In our tests on 74 crystals, 83 quadrupole couplings of various elements lay typically 10% from the measured ones, and within 25% four times in five, though small ones can be far off."}, "notes": ["The gradients are for atoms at rest. Vzz is the tensor's principal value of largest size. A site's number counts its element's sites in the structure's order. The gradients are calculated with harder PAW data than usual, which can change the gradients at elements other than Pa by about a tenth.", "Spin–orbit coupling is left out, which can move the gradients at and beside Pa. In our tests it moved some heavy elements' by next to nothing, and Bi's in Bi₂Se₃ by over half.", "The remaining notes are on the crystal's structure and ground state.", "Few compounds of Pa have been made, so a missing competing phase is likelier than usual.", "Sm is calculated as trivalent, with its 4f electrons held in the core, so their moment and levels are left out. Its PAW file is pslibrary's, regenerated with an added f projector that was set by agreement with VASP.", "Sm's empty 4f level may really lie below the conduction band, and narrow the gap.", "The gap in r²SCAN+rVV10 is typically 20 to 30% too narrow, by our tests.", "With spin–orbit coupling a gap in r²SCAN+rVV10 is usually too narrow, so it needn't be nearer the real one than the gap without.", "The ground state's values with spin–orbit coupling are our DFT code's without it, plus the changes that VASP finds in r²SCAN, since our DFT code can't add it with our PAW files that hold 4f electrons in the core."], "caution": "The crystal's structure or ground state is in some doubt; see the notes after the results.", "values": {"sites": {"Sm": {"Vzz_1e21_V_per_m2": null}, "Pa": {"Vzz_1e21_V_per_m2": 20.8, "asymmetry": 0.29, "Vzz_axis": "at 78° to its shortest bond (to Se)"}, "Se1": {"Vzz_1e21_V_per_m2": 1.16, "asymmetry": 0.37}, "Se2": {"Vzz_1e21_V_per_m2": 2.66, "asymmetry": 0.46}}}, "structure": {"cell": {"a": 14.273, "b": 4.198, "c": 7.188, "beta": 120.72}, "sites": [["Sm", "2a", 0, 0, 0], ["Pa", "2d", 0, 0.5, 0.5], ["Se", "4i", 0.1239, 0, 0.7766], ["Se", "4i", 0.3772, 0, 0.6922]], "relaxed_in": "r²SCAN+rVV10", "starting_structure": "a calculated one from the Alexandria database"}, "ground_state": {"method": "r²SCAN+rVV10", "program": "our DFT code", "energy_above_hull_meV_per_atom": 47, "magnetic_order_without_4f_moments": "none"}, "notes_on_the_results": {"notes": ["In 10²¹ V/m², Vzz comes out as +7.26 (asymmetry 0.14) at Sm. That isn't given as a value, since the 4f electrons are frozen as a round shell, which leaves out their own gradient.", "The remaining notes are on the crystal's structure and ground state.", "The ground state's band edges weren't searched for again with spin–orbit coupling, so its gap with that may be too wide."]}, "run_times": {"this_property": ["Our DFT code, r²SCAN+rVV10 single point with electric field gradients (6 atoms, 225 k-points, 800 eV cutoff): 2.0 min on 4 vCPUs (Intel Xeon)."]}}